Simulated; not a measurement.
{"formula": "Ba2GeTe2Se2", "space_group": "P2_1/m", "property": "lattice thermal conductivity", "of": {"temperature_K": 600}, "method": {"name": "the phonons' Boltzmann equation with three-phonon, four-phonon and isotope scattering, and wave-like tunnelling between branches, on forces from r²SCAN+rVV10", "program": "The DFT code, phono3py 4.13 and FourPhonon 1.3, with our own scripts for the force constants", "known_error": "In our test of r²SCAN near 300 K on 7 crystals with such strongly damped phonons, it was typically a factor of 1.4 from the measured value, and mostly too low."}, "notes": ["The crystal is taken as perfectly ordered, and any mixing of its elements on one kind of site, as in a solid solution, would usually lower the conductivity, and greatly if their masses differ widely.", "The conductivity is a mean over directions, for the perfect lattice as it is at 0 K, whether or not that survives to this temperature.", "The force constants were fitted to the forces in 100 randomly displaced supercells, with Born charges found by perturbation theory with r²SCAN.", "The strongest bonds set the cubic forces' share, which says little of a loosely held atom.", "The carriers' medians are weighted by the heat that each mode carries, and that of the free path needn't be the product of the other two. These medians follow whichever modes still carry the heat, so more scattering can raise them.", "Branches are counted from the lowest at each wavevector.", "The phonons' mesh has 567 wavevectors, and a listed mode's share of the heat is that of all its equivalent wavevectors together. The modes nearest Γ also stand for the longer waves that the mesh misses, so their shares, and those of the lowest frequencies, depend on the mesh. The four-phonon rates are sampled at random, so the lifetime and share of a mode that is scattered mostly that way can be far off.", "Tunnelling between branches is in the conductivity, and is left out of the shares of the heat and of the medians.", "The grains' walls are taken to scatter every phonon. The values by axis within one grain have the bulk crystal's tunnelling.", "An element's sites are numbered in the order in which the structure lists them.", "Wavevectors q are in the reciprocal axes of the conventional cell.", "The values leave out spin–orbit coupling.", "The remaining notes are on the crystal's structure and ground state.", "Without spin–orbit coupling, a narrow gap in r²SCAN+rVV10 of a compound of Sb, Te, Hg or Tl can be too wide as well as too narrow.", "With spin–orbit coupling a gap in r²SCAN+rVV10 is usually too narrow, so it needn't be nearer the real one than the gap without."], "caution": "Some of these results are doubtful; see the notes after them.", "values": {"conductivity_W_per_m_K": 0.5, "conductivity_by_axis_W_per_m_K": {"a": 0.47, "b": 0.53, "c": 0.51}, "isotopically_pure_conductivity_W_per_m_K": 0.51, "conductivity_in_100_nm_grains_W_per_m_K": 0.44, "conductivity_by_axis_within_one_100_nm_grain_W_per_m_K": {"a": 0.4, "b": 0.49, "c": 0.45}, "frequency_below_which_heat_is_carried_in_100_nm_grains_cm-1": {"50%": 28, "90%": 86}, "percent_of_heat_by_the_lowest_three_branches_in_100_nm_grains": 69, "lattice_thermal_diffusivity_mm2_per_s": 0.41, "isochoric_heat_capacity_MJ_per_m3_K": 1.22, "heat_carriers": {"median_free_path_nm": 8.9, "median_speed_km_per_s": 1.5, "median_lifetime_ps": 4.8, "percent_of_heat_capacity_that_carries_half_the_heat": 0.88}, "frequency_below_which_heat_is_carried_cm-1": {"50%": 24, "90%": 80}, "percent_of_heat_by_frequency_cm-1": {"0 to 20": 36, "20 to 40": 39, "40 to 60": 9, "60 to 80": 5, "80 to 100": 4, "100 to 120": 2, "over 120": 4}, "percent_of_heat_by_branch": {"1": 33, "2": 20, "3": 21, "4": 4, "5": 1, "6": 1, "7 to 42": 20}, "modes_that_carry_the_most_heat": [{"branch": 3, "at": "q = (1/9, 0, 0)", "equivalent_wavevectors": 2, "frequency_cm-1": 14, "speed_km_per_s": 2.6, "lifetime_ps": 37, "percent_of_heat": 3.7}, {"branch": 1, "at": "q = (1/9, 0, −1/7)", "equivalent_wavevectors": 2, "frequency_cm-1": 8, "speed_km_per_s": 1.9, "lifetime_ps": 51, "percent_of_heat": 2.8}, {"branch": 1, "at": "q = (0, 0, 1/7)", "equivalent_wavevectors": 2, "frequency_cm-1": 10, "speed_km_per_s": 2.7, "lifetime_ps": 20, "percent_of_heat": 2.2}, {"branch": 3, "at": "q = (0, 0, 1/7)", "equivalent_wavevectors": 2, "frequency_cm-1": 17, "speed_km_per_s": 3.2, "lifetime_ps": 12, "percent_of_heat": 1.9}, {"branch": 3, "at": "q = (1/9, 1/9, 0)", "equivalent_wavevectors": 4, "frequency_cm-1": 21, "speed_km_per_s": 2.8, "lifetime_ps": 9.4, "percent_of_heat": 1.9}, {"branch": 1, "at": "q = (0, 1/9, 0)", "equivalent_wavevectors": 2, "frequency_cm-1": 7, "speed_km_per_s": 1.4, "lifetime_ps": 48, "percent_of_heat": 1.5}, {"branch": 1, "at": "q = (1/9, 1/9, −1/7)", "equivalent_wavevectors": 4, "frequency_cm-1": 11, "speed_km_per_s": 1.6, "lifetime_ps": 24, "percent_of_heat": 1.5}, {"branch": 1, "at": "q = (1/9, 0, 0)", "equivalent_wavevectors": 2, "frequency_cm-1": 7, "speed_km_per_s": 1.3, "lifetime_ps": 59, "percent_of_heat": 1.5}], "heat_capacity_weighted_anharmonic_linewidth_percent_of_frequency": 6.6, "that_linewidth_without_four_phonon_scattering_percent": 4.3, "cubic_forces_at_classical_thermal_displacements_percent_of_harmonic": 29, "four_phonon_percent_of_heat_carrying_phonons_scattering": 17, "tunnelling_percent_of_conductivity": 27}, "structure": {"cell": {"a": 7.429, "b": 7.211, "c": 9.296, "beta": 108.36}, "sites": [["Ba", "2e", 0.219, 0.25, 0.0546], ["Ba", "2e", 0.2292, 0.25, 0.5568], ["Ge", "2e", 0.7856, 0.25, 0.1989], ["Te", "2e", 0.6062, 0.25, 0.3955], ["Te", "2e", 0.6144, 0.25, 0.9112], ["Se", "4f", 0.0039, 0.0041, 0.7458]], "relaxed_in": "r²SCAN+rVV10", "starting_structure": "a calculated one from the Materials Project"}, "ground_state": {"method": "r²SCAN+rVV10", "program": "dft", "energy_above_hull_meV_per_atom": 0, "magnetic_order": "none"}, "notes_on_the_results": {"notes": ["The conductivity would be 19% higher without four-phonon scattering, and unchanged in the relaxation-time approximation.", "Our own correction for the longest sound waves, which phono3py's mesh samples poorly, gives 10% of the conductivity.", "Tunnelling isn't calculated again for the mean values without four-phonon scattering, with one isotope of each element and in grains, but is held at 0.13 W/(m K).", "By the fitted force constants, the lowest optical mode at Γ is 36 cm⁻¹, with 40% of its kinetic energy on Ba (25% on Ba2 and 15% on Ba1), 38% on Te (23% on Te1 and 14% on Te2) and 17% on Se; and the lowest mode of the waves that double the cell, at q = (1/2, 0, 1/2), is 18 cm⁻¹, with 39% of its kinetic energy on Te (22% on Te2 and 16% on Te1), 34% on Ba (18% on Ba2 and 16% on Ba1), 18% on Se and 10% on Ge. Under 40 cm⁻¹ the fit can be off by tens of cm⁻¹, and can hide a weak instability.", "At 600 K its phonons are strongly damped. Heat then also shifts their frequencies, which is left out, and can change the value by a third or more.", "A separate calculation of its harmonic spectrum, by frozen waves, found no imaginary mode at its own wavevectors."]}, "run_times": {"this_property": ["Drawing of randomly displaced supercells: 2 s on 4 vCPUs (AMD EPYC).", "r²SCAN+rVV10 single point, 104 runs: from 12 s (42 atoms, 4 k-points) to 55 s (70 atoms, 2×2×2 k-mesh) on 16 vCPUs (AMD EPYC), summing to 45 min.", "r²SCAN DFPT permittivity and Born charges with their ground state (14 atoms, 60 k-points, further k-points of its own for the field's response): 3.7 min on 16 vCPUs (AMD EPYC).", "phono3py and FourPhonon, phonon Boltzmann transport with three-phonon scattering and randomly sampled four-phonon processes, after a fit of force constants to given forces (14 atoms, 567 three-phonon q-points): 4.7 min on 16 vCPUs (Intel Xeon).", "Together these used 14 vCPU-hours."]}}